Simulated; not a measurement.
{"formula": "MgPdZnIn", "space_group": "Pmmm", "property": "orbital make-up of the electronic states", "method": {"name": "r²SCAN, with Löwdin's projections of the states", "program": "our DFT code", "known_error": "In our tests on 61 crystals, our DFT code and VASP agreed within 0.05 eV on a centre and 1 point on a share nine times in ten, but another choice of orbitals often changes a share by 10 to 60% of itself, and typically moves a centre by 0.1 eV, or by 0.3 for an early metal's d and 0.7 for a metal's p."}, "notes": ["Our DFT code projects the states on free atoms' orbitals, made orthogonal by Löwdin's method, and our own script averages over energy, so counts and shares are approximate.", "A shell's centre is the mean energy of the middle 80% of its filled states, over all its element's atoms, and its marks are the means around their 10% and 90% points. Its count includes its share of the bonds, so a formally empty shell has one too.", "In our tests against measurement (in arXiv:1505.05245 and arXiv:2007.11150), r²SCAN put the d states of Zn and Cd 1.6 to 3.2 eV too high.", "Energies are from the Fermi level, and states are counted down to −12 eV, or −17 for Zn 3d, In 5s and In 5p. A shell may have gaps between its marks, so its centre is a mean and needn't be a level. Weight in a distant band can pull a mark far out, and the centre too.", "Densities of states are of both spins, and are converged to about 5%, except beside narrow peaks and in dips. Those at the Fermi level are averaged over about 0.1 eV, so beside a steep edge they take in its tail.", "The rest of the states lies in shells that aren't named, such as most elements' outer s, or in no orbital, as between the atoms. Most metals' empty p shells aren't projected on, so their neighbours' counts and shares take in part of that weight.", "These states are calculated without spin–orbit coupling, which would split In 5p."], "structure": {"cell": {"a": 3.701, "b": 4.269, "c": 4.334}, "sites": [["Mg", "1a", 0, 0, 0], ["Pd", "1f", 0.5, 0.5, 0], ["Zn", "1d", 0.5, 0, 0.5], ["In", "1g", 0, 0.5, 0.5]], "relaxed_in": "r²SCAN", "starting_structure": "a calculated one from the Alexandria database"}, "values": {"filled_shells": {"Pd 4d": {"electrons_per_atom": 9.5, "centre_eV": -3.45, "lower_mark_eV": -4.5, "upper_mark_eV": -2.1}, "Zn 3d": {"electrons_per_atom": 10.0, "centre_eV": -7.93, "lower_mark_eV": -8.1, "upper_mark_eV": -7.8}, "In 5s": {"electrons_per_atom": 1.4, "centre_eV": -6.35, "lower_mark_eV": -9.1, "upper_mark_eV": -1.5}, "In 5p": {"electrons_per_atom": 3.0, "centre_eV": -3.53, "lower_mark_eV": -7.2, "upper_mark_eV": -0.7}}, "states_at_the_fermi_level_per_eV_per_atom": 0.29, "mean_states_per_eV_per_atom_in_ranges_from_the_fermi_level": {"−1.5 to 0 eV": 0.32, "−0.3 to 0 eV": 0.28, "0 to 0.3 eV": 0.29, "0 to 1.5 eV": 0.29}, "shares_at_the_fermi_level_percent": {"In 5p": 34, "Pd 4d": 16, "In 5s": 10, "Zn 3d": 1, "the rest": 39}, "states_at_the_fermi_level_per_eV_per_atom_of_its_element": {"Pd 4d": 0.19, "Zn 3d": 0.007, "In 5s": 0.12, "In 5p": 0.39}}, "ground_state": {"method": "r²SCAN", "program": "our DFT code", "energy_above_hull_meV_per_atom": 115, "magnetic_order": "none"}, "notes_on_the_results": {"notes": ["Within 1.5 eV of the Fermi level the density of states, per eV and atom and averaged over about 0.1 eV, is highest (0.42) at the lower end of that range. Within 1.5 eV of the Fermi level it is lowest (0.27) at −0.35 eV."]}, "run_times": {"this_property": ["Our DFT code, r²SCAN single point with density of states (4 atoms, 640 k-points, 4,050-point k-mesh for the density of states): 35 s on 4 vCPUs (Intel Xeon)."]}}